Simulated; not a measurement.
{"material": "amorphous SiO₂/largely crystalline HfO₂ with an oxide layer of 75% Y and 25% Rb", "family": "dipole layers between amorphous silica and largely crystalline hafnia", "design": {"dopant": "Y", "codopant": "Rb", "share": 25}, "added_cations_1e14_per_cm2": {"Rb": 1.81, "Y": 5.44}, "method": "Learned potentials made this structure. NEP89 quenched the two films, and PET-MAD relaxed them, and then, with every mass set to 25 u, melted the middle of the stack at 5000 K, held it at 3200 K for 4.5 ps, cooled it to 1400 K in 9 ps and then to 100 K, and relaxed it. r²SCAN at 500 eV (PAW, Γ point, dipole correction) then relaxed it for up to 12 steps, towards 0.12 eV/Å. Atoms tagged 0 stayed where the potentials put them, and those tagged 2 moved as one body. The undoped stacks' and crystalline oxides' values were calculated beforehand in the DFT code, with the same PAW files. A threshold shift is the vacuum step of a blank, which is the same stack with a layer of HfO₂, less this stack's.", "check_against_measurements": "This method missed its check: for six elements, differences between mean shifts were 0.32 V off, where 0.25 was allowed and predicting no change gives 0.44. That supports a large change's direction, and not its size. The other quantities are unchecked. No measured shift was compared for Rb. Measured with Y alone, in other stacks: −0.14 V for 0.1 nm of its oxide, and −0.22 V for 0.7 nm (Zheng et al., IEEE Transactions on Electron Devices, 2022).", "limits": "There is no silicon channel, gate metal or fixed charge, and the layer was put at the interface by hand. The potentials have no explicit long-range electrostatics. PET-MAD's energies favour large dipoles more than r²SCAN's do, so it probably exaggerates differences between layers. The slab's free faces can set its gap. The melt's height is fixed by an assumed volume for each oxide, which the added thickness mostly repeats.", "note": "This is one small glass. Its step scatters from glass to glass by 0.6 to 1.2 V, depending on the layer, so only the mean of many is a prediction. A state's shares are as the DFT code divides it among the atoms, and another division would give other shares.", "zero_of_the_shifts": "The blank only adds HfO₂ to HfO₂, which should shift nothing, yet its vacuum step lies 0.26 ± 0.05 V from that of the stack with no layer, for an unknown cause. So the zero of these shifts is unsure by about that much, and those from the blank were mostly more negative than the measured ones.", "threshold_shift_of_all_cells_V": {"mean": -1.014, "standard_error": 0.09, "cells": 125, "mean_from_the_stack_with_no_layer": -0.749}, "r2SCAN": {"vacuum_step_hafnia_less_silica_eV": -1.065, "slab_gap_eV": 4.3, "highest_filled_state_shares": {"Si": 0.01, "O": 0.94, "Hf": 0.01, "Y": 0.04, "Rb": 0.01}, "lowest_empty_state_shares": {"Si": 0.0, "O": 0.4, "Hf": 0.59, "Y": 0.0, "Rb": 0.0}, "threshold_shift_V": -0.551, "largest_force_left_eV_per_angstrom": 0.093, "dopants": {"Rb": {"effective_coordination_number": 6.33, "oxygen_bond_angstrom": 3.049, "share_of_its_oxygens_on_Si": 0.93, "share_of_its_oxygens_on_Hf": 0.0}, "Y": {"effective_coordination_number": 4.85, "oxygen_bond_angstrom": 2.261, "share_of_its_oxygens_on_Si": 0.7, "share_of_its_oxygens_on_Hf": 0.39}}, "Si_O_Si_bridges": 40, "oxygens_on_one_Si": 16, "O_O_bonds": 0}, "structure_from_the_learned_potentials": {"cell_angstrom": [10.5, 10.5, 29.0], "elements": "Si O Si O O O O O O Si O O O O Si Si O Si O Si O O O O Si O Si Si O O Si O O Si Si Si O O O Si O Si O O O Si Si Si Si O O O O O O O O O O O Si Si O O Si O O Si O O O O Hf O O O O O O O O O O O Hf Hf Hf O Hf O O O O O Hf Hf O O Hf O Hf O O O Hf O O O O Hf Hf O O Hf O O O O Hf Hf O O Hf Hf O O Hf O O Hf O O O Hf Hf O O O Hf O Hf O Hf O O Y O O Rb Y O Y O Rb O O O O Y Y Y O", "tags": "111010101100101011100001100001100000100110101101111001101110001000011100111121222112111212221112212122221211222122212111211211122111122112212222111111111111111111", "positions_angstrom": [[6.888, 8.426, 13.076], [9.659, 3.397, 12.046], [2.87, 9.655, 15.639], [9.895, 1.526, 6.128], [7.972, 3.524, 10.008], [2.95, 8.216, 5.406], [1.59, 7.776, 11.912], [3.954, 6.67, 8.83], [0.347, 2.622, 14.384], [8.936, 2.526, 10.873], [7.539, 0.433, 5.359], [5.524, 9.154, 5.331], [9.392, 9.9, 12.297], [8.316, 4.594, 7.771], [8.083, 10.426, 11.54], [4.426, 3.384, 8.654], [3.371, 2.73, 12.674], [7.231, 4.563, 8.987], [1.978, 2.197, 10.49], [0.412, 2.685, 6.671], [1.203, 8.597, 7.317], [1.874, 0.763, 8.295], [1.94, 2.366, 6.254], [6.824, 5.871, 9.875], [5.998, 6.954, 10.805], [10.326, 4.081, 6.106], [7.068, 9.426, 5.801], [8.041, 10.284, 8.4], [0.317, 2.795, 8.3], [5.585, 8.309, 9.9], [9.565, 3.362, 13.702], [9.375, 7.399, 7.351], [2.1, 6.208, 6.9], [9.219, 7.242, 5.734], [4.06, 9.236, 6.06], [2.875, 1.327, 7.105], [8.276, 2.644, 14.332], [3.12, 4.274, 8.325], [8.546, 5.795, 5.408], [9.674, 5.668, 15.546], [5.451, 8.342, 13.848], [1.636, 7.568, 6.127], [7.144, 7.309, 11.925], [5.764, 4.244, 8.3], [5.963, 3.603, 18.051], [3.434, 1.913, 11.269], [8.265, 1.59, 6.236], [4.216, 8.222, 9.045], [1.534, 7.722, 10.321], [8.247, 5.505, 16.296], [7.888, 1.542, 11.595], [0.289, 7.352, 5.201], [3.415, 0.221, 6.061], [4.631, 6.685, 11.602], [2.882, 8.644, 9.922], [9.588, 9.929, 8.065], [7.834, 10.051, 9.957], [4.448, 2.826, 10.222], [6.774, 9.859, 12.318], [7.849, 1.303, 7.815], [10.303, 8.498, 8.114], [2.657, 5.803, 8.374], [1.642, 6.211, 9.599], [7.112, 9.356, 7.433], [8.732, 4.411, 6.227], [4.313, 8.902, 7.611], [8.168, 8.371, 5.199], [0.957, 1.729, 9.339], [10.036, 1.522, 10.168], [0.146, 8.246, 9.674], [4.19, 2.051, 7.751], [7.878, 3.098, 5.735], [4.366, 10.109, 18.383], [2.527, 0.569, 18.17], [0.876, 5.957, 20.136], [0.942, 8.501, 19.441], [0.747, 4.29, 23.8], [7.772, 3.333, 19.815], [4.248, 4.29, 23.8], [0.748, 9.539, 23.8], [9.5, 1.881, 21.79], [4.208, 0.743, 20.144], [2.686, 0.678, 15.214], [7.748, 9.538, 23.799], [7.768, 10.047, 18.492], [7.752, 4.838, 18.267], [6.035, 7.36, 19.633], [4.249, 9.539, 23.8], [2.485, 7.256, 19.702], [5.999, 9.856, 21.98], [5.997, 1.883, 21.791], [9.499, 9.856, 21.979], [7.633, 5.999, 20.053], [10.48, 10.297, 15.862], [0.694, 4.667, 18.398], [2.498, 8.388, 23.371], [4.245, 7.099, 23.738], [4.248, 5.955, 20.112], [9.499, 3.139, 23.373], [9.48, 0.864, 18.117], [4.249, 5.724, 22.27], [7.75, 4.289, 23.801], [7.751, 7.097, 23.74], [4.25, 1.849, 23.747], [9.53, 7.489, 19.674], [2.498, 4.608, 21.982], [7.752, 8.529, 19.968], [6.148, 8.776, 18.09], [9.499, 4.603, 21.978], [5.999, 3.138, 23.374], [9.499, 8.388, 23.371], [7.788, 0.798, 20.139], [0.748, 7.097, 23.744], [4.25, 0.477, 22.274], [2.493, 7.134, 21.786], [7.616, 10.356, 16.41], [0.749, 1.848, 23.746], [4.108, 8.487, 19.551], [4.26, 4.663, 18.49], [0.621, 9.969, 17.947], [2.5, 1.886, 21.792], [9.472, 3.455, 17.952], [9.502, 2.175, 19.678], [2.498, 3.14, 23.375], [0.719, 0.728, 20.048], [10.404, 7.105, 15.192], [2.449, 2.026, 19.642], [6.0, 4.606, 21.982], [5.999, 7.132, 21.788], [6.032, 2.246, 19.694], [3.029, 4.857, 15.031], [0.734, 3.255, 19.877], [9.608, 4.953, 14.067], [7.75, 0.474, 22.273], [0.748, 5.726, 22.27], [9.558, 5.989, 18.433], [9.396, 8.811, 18.094], [7.749, 1.847, 23.742], [0.75, 0.476, 22.274], [2.525, 3.51, 18.075], [7.751, 5.723, 22.271], [9.502, 7.131, 21.788], [5.998, 8.389, 23.37], [2.5, 9.86, 21.983], [4.378, 9.532, 16.323], [6.415, 8.667, 15.886], [2.562, 6.102, 18.007], [5.912, 6.088, 18.068], [6.092, 3.85, 12.755], [9.111, 1.461, 15.981], [5.977, 0.821, 18.288], [10.21, 8.978, 14.094], [3.712, 0.355, 11.538], [1.768, 4.936, 12.073], [2.568, 8.607, 14.393], [0.479, 5.021, 16.361], [7.998, 8.371, 14.258], [2.004, 8.864, 16.848], [2.079, 6.557, 15.797], [3.679, 8.75, 12.342], [2.499, 2.77, 14.681], [4.236, 3.264, 19.931]]}, "structure_after_r2SCAN": {"cell_angstrom": [10.5, 10.5, 29.0], "elements": "Si O Si O O O O O O Si O O O O Si Si O Si O Si O O O O Si O Si Si O O Si O O Si Si Si O O O Si O Si O O O Si Si Si Si O O O O O O O O O O O Si Si O O Si O O Si O O O O Hf O O O O O O O O O O O Hf Hf Hf O Hf O O O O O Hf Hf O O Hf O Hf O O O Hf O O O O Hf Hf O O Hf O O O O Hf Hf O O Hf Hf O O Hf O O Hf O O O Hf Hf O O O Hf O Hf O Hf O O Y O O Rb Y O Y O Rb O O O O Y Y Y O", "tags": "111010101100101011100001100001100000100110101101111001101110001000011100111121222112111212221112212122221211222122212111211211122111122112212222111111111111111111", "positions_angstrom": [[7.089, 8.32, 12.986], [9.745, 3.382, 11.857], [3.154, 9.708, 15.379], [9.895, 1.526, 6.128], [7.931, 3.514, 9.97], [2.95, 8.216, 5.406], [1.561, 7.833, 11.913], [3.954, 6.67, 8.83], [0.442, 2.618, 14.167], [8.907, 2.504, 10.787], [7.539, 0.433, 5.359], [5.524, 9.154, 5.331], [9.421, 10.019, 12.223], [8.316, 4.594, 7.771], [8.061, 10.454, 11.503], [4.426, 3.384, 8.654], [3.368, 2.762, 12.664], [7.229, 4.562, 8.959], [1.958, 2.147, 10.509], [0.412, 2.685, 6.671], [1.203, 8.597, 7.317], [1.874, 0.763, 8.295], [1.94, 2.366, 6.254], [6.864, 5.935, 9.726], [6.076, 6.958, 10.712], [10.326, 4.081, 6.106], [7.068, 9.426, 5.801], [8.041, 10.284, 8.4], [0.317, 2.795, 8.3], [5.564, 8.35, 9.905], [9.685, 3.416, 13.502], [9.375, 7.399, 7.351], [2.1, 6.208, 6.9], [9.219, 7.242, 5.734], [4.06, 9.236, 6.06], [2.875, 1.327, 7.105], [8.363, 2.795, 14.147], [3.12, 4.274, 8.325], [8.546, 5.795, 5.408], [9.967, 5.732, 15.218], [5.682, 8.084, 13.775], [1.636, 7.568, 6.127], [7.3, 7.314, 11.734], [5.764, 4.244, 8.3], [6.231, 3.847, 17.634], [3.451, 1.94, 11.269], [8.265, 1.59, 6.236], [4.209, 8.222, 9.034], [1.529, 7.745, 10.319], [8.504, 5.65, 15.91], [7.846, 1.556, 11.542], [0.289, 7.352, 5.201], [3.415, 0.221, 6.061], [4.747, 6.641, 11.549], [2.885, 8.646, 9.922], [9.588, 9.929, 8.065], [7.798, 10.031, 9.944], [4.419, 2.854, 10.212], [6.817, 9.798, 12.328], [7.849, 1.303, 7.815], [10.303, 8.498, 8.114], [2.657, 5.803, 8.374], [1.642, 6.239, 9.591], [7.112, 9.356, 7.433], [8.732, 4.411, 6.227], [4.313, 8.902, 7.611], [8.168, 8.371, 5.199], [0.944, 1.711, 9.336], [9.99, 1.464, 10.09], [0.141, 8.259, 9.675], [4.19, 2.051, 7.751], [7.878, 3.098, 5.735], [4.654, 10.272, 17.991], [2.792, 0.721, 17.774], [1.119, 6.124, 19.726], [1.197, 8.67, 19.082], [1.001, 4.437, 23.363], [8.003, 3.466, 19.413], [4.502, 4.437, 23.363], [1.002, 9.686, 23.364], [9.754, 2.028, 21.354], [4.491, 0.923, 19.724], [2.976, 0.742, 15.0], [8.002, 9.685, 23.363], [8.018, 10.171, 18.099], [8.044, 4.978, 17.877], [6.27, 7.502, 19.235], [4.503, 9.686, 23.363], [2.741, 7.442, 19.283], [6.253, 10.003, 21.544], [6.251, 2.03, 21.354], [9.753, 10.002, 21.543], [7.865, 6.122, 19.608], [10.783, 10.243, 15.431], [0.944, 4.819, 18.041], [2.752, 8.535, 22.934], [4.499, 7.245, 23.301], [4.534, 6.095, 19.639], [9.753, 3.286, 22.936], [9.677, 1.068, 17.571], [4.503, 5.87, 21.833], [8.004, 4.436, 23.364], [8.005, 7.244, 23.304], [4.504, 1.996, 23.31], [9.821, 7.652, 19.266], [2.752, 4.755, 21.545], [8.024, 8.646, 19.569], [6.35, 8.996, 17.852], [9.753, 4.75, 21.541], [6.253, 3.285, 22.937], [9.753, 8.535, 22.935], [8.054, 0.95, 19.712], [1.002, 7.244, 23.308], [4.504, 0.624, 21.838], [2.747, 7.281, 21.35], [7.799, 10.158, 16.046], [1.003, 1.995, 23.309], [4.334, 8.662, 19.197], [4.476, 4.819, 17.981], [0.871, 10.124, 17.549], [2.754, 2.033, 21.356], [9.73, 3.71, 17.676], [9.747, 2.31, 19.231], [2.752, 3.287, 22.938], [0.919, 0.868, 19.564], [10.739, 7.136, 14.9], [2.704, 2.181, 19.201], [6.254, 4.753, 21.546], [6.253, 7.279, 21.352], [6.269, 2.419, 19.256], [3.482, 4.892, 14.975], [1.012, 3.392, 19.488], [9.864, 5.017, 13.748], [8.004, 0.62, 21.836], [1.002, 5.872, 21.834], [9.85, 6.212, 17.968], [9.677, 8.999, 17.739], [8.003, 1.994, 23.306], [1.004, 0.623, 21.837], [2.748, 3.608, 17.594], [8.005, 5.87, 21.834], [9.756, 7.278, 21.352], [6.252, 8.536, 22.934], [2.754, 10.007, 21.546], [4.661, 9.499, 16.011], [6.672, 8.287, 15.773], [2.791, 6.233, 17.628], [6.172, 6.409, 17.498], [5.915, 4.327, 13.29], [9.185, 1.18, 15.39], [6.238, 1.033, 17.822], [10.559, 8.894, 13.671], [3.805, 0.386, 11.485], [1.796, 4.87, 11.929], [2.827, 8.665, 14.142], [0.784, 5.018, 15.964], [8.268, 8.211, 14.066], [2.289, 8.93, 16.592], [2.4, 6.636, 15.469], [3.94, 8.804, 12.211], [2.574, 2.849, 14.712], [4.459, 3.433, 19.434]]}, "run_times": ["melt and quench of 2 cells with the learned potential PET-MAD, 64 runs (162 atoms): 2,376 to 4,956 s each on 4 vCPUs (AMD EPYC, Intel Xeon).", "r²SCAN relaxation, 126 runs (162 atoms): 130 to 880 s each on 16 vCPUs (AMD EPYC, Intel Xeon).", "HSE06 single point, 4 runs (162 atoms): 788 to 1,684 s each on 16 vCPUs (Intel Xeon)."]}